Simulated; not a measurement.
{"formula": "Ba4TeSe3", "space_group": "Pmmm", "property": "Seebeck coefficient against doping and temperature", "of": {"carriers": "holes"}, "method": {"name": "Boltzmann equation at a constant relaxation time, on r²SCAN's bands with spin–orbit coupling and without rVV10", "program": "The DFT code and BoltzTraP2 26.3.1", "known_error": "In our only tests with gaps over 1 eV in r²SCAN, on three oxides and TiCoSb, whose gaps reach 2.2 eV, it fell short of all 14 measured coefficients, typically by a third. Our checks add no k-points between the lines that a note describes, so a value can occasionally be off by several times what they show, above all where many bands cross near an edge, as in a supercell."}, "notes": ["Each mass is that of one parabolic band with as many holes and the same conductivity or Seebeck coefficient.", "The values without an axis are for grains of all orientations side by side.", "While one sign of carrier conducts, the coefficient depends on how the relaxation time changes with energy, and not on its length. The second set of values has scattering in proportion to the density of states, which in doped crystals missed measurements by more, nearly always falling short, and sometimes had the wrong sign.", "Doping only moves the Fermi level in the static crystal's bands, which is crude at 10²¹ per cm³. Phonon drag and polarons are left out, and whether the crystal can be so doped or so heated isn't calculated.", "The remaining notes are on the crystal's structure and ground state.", "The gap in r²SCAN+rVV10 is typically 20 to 30% too narrow, by our tests.", "With spin–orbit coupling a gap in r²SCAN+rVV10 is usually too narrow, so it needn't be nearer the real one than the gap without."], "structure": {"cell": {"a": 4.738, "b": 6.729, "c": 9.503}, "sites": [["Ba", "1a", 0, 0, 0], ["Ba", "1c", 0, 0, 0.5], ["Ba", "2t", 0.5, 0.5, 0.2625], ["Te", "1e", 0, 0.5, 0], ["Se", "1g", 0, 0.5, 0.5], ["Se", "2s", 0.5, 0, 0.253]], "relaxed_in": "r²SCAN+rVV10", "starting_structure": "a calculated one from the Open Quantum Materials Database"}, "values": {"net_doping_per_cm3": [1e+18, 1e+19, 1e+20, 1e+21], "seebeck_coefficient_microvolt_per_K": {"300 K": [493, 304, 154, 57], "600 K": [634, 437, 252, 102], "900 K": [702, 504, 311, 138]}, "seebeck_coefficient_with_scattering_by_density_of_states_microvolt_per_K": {"300 K": [384, 197, 68, 23], "600 K": [517, 322, 148, 44], "900 K": [597, 400, 212, 69]}, "seebeck_coefficient_by_axis_microvolt_per_K": {"a": {"300 K": [473, 284, 138, 48], "600 K": [613, 416, 234, 96], "900 K": [688, 491, 299, 136]}, "b": {"300 K": [516, 328, 176, 66], "600 K": [662, 465, 276, 110], "900 K": [720, 522, 326, 142]}, "c": {"300 K": [496, 305, 146, 46], "600 K": [620, 423, 236, 92], "900 K": [688, 490, 297, 131]}}, "conductivity_over_relaxation_time_1e18_per_ohm_m_s": {"300 K": [0.038, 0.37, 3.4, 27], "600 K": [0.032, 0.31, 3.0, 24], "900 K": [0.027, 0.27, 2.6, 22]}, "conductivity_over_relaxation_time_by_axis_1e18_per_ohm_m_s": {"a": {"300 K": [0.047, 0.45, 3.7, 23], "600 K": [0.033, 0.33, 3.0, 21], "900 K": [0.025, 0.25, 2.4, 19]}, "b": {"300 K": [0.036, 0.36, 3.7, 40], "600 K": [0.037, 0.37, 3.8, 36], "900 K": [0.035, 0.35, 3.5, 32]}, "c": {"300 K": [0.032, 0.31, 2.9, 18], "600 K": [0.025, 0.25, 2.3, 16], "900 K": [0.02, 0.2, 1.9, 15]}}, "undoped_seebeck_coefficient_microvolt_per_K": {"900 K": -516}, "undoped_seebeck_coefficient_with_scattering_by_density_of_states_microvolt_per_K": {"900 K": -756}, "undoped_seebeck_coefficient_by_axis_microvolt_per_K": {"a": {"900 K": -544}, "b": {"900 K": -355}, "c": {"900 K": -677}}, "undoped_conductivity_over_relaxation_time_1e18_per_ohm_m_s": {"900 K": 4.4e-05}, "undoped_conductivity_over_relaxation_time_by_axis_1e18_per_ohm_m_s": {"a": {"900 K": 4.4e-05}, "b": {"900 K": 4.9e-05}, "c": {"900 K": 4.1e-05}}, "undoped_carriers_of_each_sign_per_cm3": {"900 K": 490000000000000.0}, "fermi_level_below_the_valence_band_top_eV": {"300 K": [-0.07, -0.01, 0.07, 0.23], "600 K": [-0.23, -0.1, 0.03, 0.21], "900 K": [-0.41, -0.23, -0.05, 0.18]}, "conductivity_mass_in_electron_masses": {"300 K": [0.74, 0.76, 0.82, 1.1], "600 K": [0.89, 0.89, 0.93, 1.2], "900 K": [1.1, 1.1, 1.1, 1.3]}, "seebeck_mass_in_electron_masses": {"300 K": [0.99, 1.0, 1.4, 1.9], "600 K": [1.5, 1.5, 1.6, 1.8], "900 K": [1.7, 1.7, 1.7, 1.8]}, "highest_power_factor_over_relaxation_time_1e10_W_per_m_K2_s": {"300 K": 10, "600 K": 28, "900 K": 43}, "doping_at_that_power_factor_per_cm3": {"300 K": 4e+20, "600 K": 5e+20, "900 K": 7e+20}, "seebeck_coefficient_at_that_power_factor_microvolt_per_K": {"300 K": 89, "600 K": 138, "900 K": 159}, "with_a_coefficient_of_at_least_100_microvolt_per_K": {"highest_power_factor_over_relaxation_time_1e10_W_per_m_K2_s": {"300 K": 10}, "doping_at_that_power_factor_per_cm3": {"300 K": 3e+20}, "seebeck_coefficient_at_that_power_factor_microvolt_per_K": {"300 K": 101}}, "gap_of_these_bands_eV": 1.97}, "ground_state": {"method": "r²SCAN+rVV10", "program": "dft", "energy_above_hull_meV_per_atom": 19, "magnetic_order": "none"}, "notes_on_the_results": {"notes": ["The bands have a gap of 1.97 eV, against a gap of 2.16 eV without spin–orbit coupling.", "Within 0.3 eV of their top, the valence bands have maxima at Γ (one valley), at Γ (one valley, 0.06 eV lower) and at the zone-boundary point k = (0.5, 0, 0) (one valley, 0.21 eV lower). Here k is in the reciprocal axes of the conventional cell. Valleys with a barrier of under 15 meV between them count as one. Where two bands cross, the interpolation can make the crossing look like a valley.", "The sums count the calculated bands' states within 1.2 eV of the band edges, with BoltzTraP2's limit on the Fermi function's argument (fd._FD_XMAX) set to 60. For the second set, our script finds the mean squared velocity at each energy in bins of 0.005 meV, on up to eight randomly shifted k-meshes.", "BoltzTraP2 interpolated the bands from 939 k-points that symmetry leaves distinct, and misses further points near the edges by about 2 meV. The crystal's lattice planes lie up to 9.5 Å apart, so each k-point near a band edge was put on a line of 16 across the zone, at right angles to those planes. As a check, the sums were repeated with lines of half as many, and with a Fourier series that is smoother from one line to the next, each time with other random shifts. That changes the given tables of Seebeck coefficients and conductivities by 1% or less, with a coefficient's size taken as at least 86 μV/K and at most 500.", "The undoped values hang on the gap, and the coefficient above all on the assumption that electrons and holes have the same relaxation time. At 900 K they hold only for a perfect crystal, since a real one's defects can outnumber so few carriers. At 300 and 600 K so few carriers cross the gap that they aren't given.", "The highest power factor is sought among the dopings of 10¹⁷ to 10²¹ per cm³ that give the coefficient the carriers' own sign, and leave the Fermi level within 0.5 eV of the gap. At 300 K its coefficient is under 100 μV/K in size, so the carriers' own conduction of heat would leave a poor thermoelectric."]}, "run_times": {"this_property": ["r²SCAN single point, 2 runs (8 atoms): 9 s (36 k-points) and 24 s (120 k-points) on 4 vCPUs (AMD EPYC).", "r²SCAN single point with band energies, 2 runs (8 atoms, 36 k-points): 11 s (bands at 18 k-points) and 29 s (bands at 72 k-points) on 4 vCPUs (AMD EPYC).", "r²SCAN+SOC single point with band energies, 3 runs (8 atoms, 36 k-points): from 16 s (bands at 36 k-points) to 38 s (bands at 122 k-points) on 16 vCPUs, summing to 87 s.", "r²SCAN+SOC single point with band energies, 3 runs (8 atoms, 36 k-points): from 59 s (bands at 237 k-points) to 4.0 min (bands at 236 k-points) on 16 vCPUs (Intel Xeon), summing to 7.0 min.", "BoltzTraP2, band interpolation and Boltzmann transport, 3 runs (8 atoms, 13 bands): from 16 s to 28 s (both of those: 939 irreducible k-points) on 4 vCPUs, summing to 64 s.", "BoltzTraP2, band interpolation and search for valleys (8 atoms, 13 bands, 236 irreducible k-points): 2 s on 4 vCPUs (Intel Xeon).", "Together these used 2.4 vCPU-hours."]}}